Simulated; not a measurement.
{"what": "The least recoil energy that knocks HfBr₄ off a surface, as in sputtering and in the ion step of plasma atomic layer etching", "surface": "bare amorphous HfO₂, then modified (O replaced by 2 Br: 3 in the cell, or 2.5 per nm²)", "kick": "It's given to the group HfBr₄, led by its Hf, with ligands that it shared with its neighbours, along the outward normal. All its atoms get the same velocity, whereas a real collision usually hits one. Of a recoil of the Hf alone, only 36% would be the motion of the group as a whole, so its threshold could be quite different.", "series": "Other records change the material, its ending, the modifier, its coverage, the kicked atoms or the angle.", "method": "Born–Oppenheimer molecular dynamics in plane-wave PAW DFT, with r²SCAN in VASP, a cutoff of 400 eV and no dipole correction. It has Γ alone, Gaussian smearing of 0.08 eV, whose free energy it follows, and the PAW files Br, H, Hf_pv and O.", "search": "The kicked atoms are given one common velocity, and the rest start still, at 0 K. Velocity Verlet moves them on VASP's forces, with no thermostat and a time step that keeps each move under about 0.1 Å. As bonds stretch, the electrons are solved again from spin-polarised starts, and a lower state is taken. A trial near the threshold then goes back to about where that state became the lower. The energy that it still gains is added to the outward motion of the kicked atoms and their ligands. A trial ends once the leading atom has turned back, or has come clear, with whatever it carries, by 2.5 Å more than the covalent radii's sum and at least 4 Å, or by 0.8 Å less once it's over the whole slab and pulled by under 0.2 eV/Å. One that does neither in 1.6 ps or 700 steps, or that nears the slab's next image, counts as not leaving. One that is clear counts as leaving if it has energy to spare. That is its kinetic energy along the normal, less the binding that remains and the numerical drift of the total energy, of which a hot molecule, or one with atoms that weren't kicked, is charged only its rise's share. The binding comes from the slab and the fragment calculated apart, each neutral and as it stands. Kicks are tried until one that takes it off and one that doesn't lie within 6%. That assumes that a stronger kick never does less, which can fail where the atom runs into others or can take them with it. Where that seemed likely, a weaker kick was tried too.", "limits": "This is one site and one direction, and counts only the first flight. What leaves is taken to be neutral, and the electrons stay in their lowest state that was found. Their total spin is free to change, which a real flight may be too quick for, and would then cost more. There are no vibrations, which would spread the threshold, and no spin–orbit coupling, which would lower it for a heavy open-shell atom. It isn't the ion energy at which sputtering begins, since an ion passes on only part of its energy, and that has to be turned outwards.", "check_against_measurements": "Three thresholds in r²SCAN were checked against electron-beam damage. A threshold's largest part is the energy to free an atom, which was checked by 24 elements' cohesive energies, without zero-point or spin–orbit terms. In r²SCAN those are a mean of 0.36 eV (6%) off, and the differences between elements 0.51 eV (25%), of which 94% have the right sign. The three thresholds meet the marks that were set beforehand, and those differences miss theirs, of 20%. Neither check has a surface of this sort, so it's unchecked.", "slab": "Hf₂₈Br₆H₆O₅₆, over 119 Å². The slab was cut from a glass that the learned potential PET-MAD-S 1.6 quenched from the melt, and that r²SCAN+rVV10 relaxed to zero stress. Its lower part is held, and carries three split water molecules. That potential placed the water, and annealed the slab, and r²SCAN+rVV10 then chose among several forms. Of the surface before its modification: This is one patch of 1.2 nm² of one glass, whose sites differ from each other and from other patches'. The modified layer is the lowest, in r²SCAN+rVV10 in our DFT code, of those that learned potentials proposed after 5,851 trial structures. A plasma leaves a layer that is less ordered, and often thicker. Its lattice is r²SCAN+rVV10's, from our DFT code. Its free atoms were relaxed in r²SCAN in VASP, to a largest force of 0.03 eV/Å.", "threshold_in_r²SCAN": {"eV": 16.0, "between_eV": [15.62, 16.3], "found": "as the middle of those two kicks, to within 2.1%", "the_Hf_leaves_just_above_it_as": "HfBr₄", "ratio_to_the_frozen_removal_energy": 0.99}, "the_kicked_atoms": {"about": "In r²SCAN, before the kick. Bonds are judged by distance, up to 1.25 times the covalent radii's sum, but none is counted between a compound's cations, and only one for an H on a non-metal. Bader's charges scatter by about 0.1 e between like atoms.", "kicked_mass_Da": 498.1, "depth_of_the_Hf_under_the_highest_atom_Å": 1.62, "bonds_to_the_rest_Å": {"Hf–O": [1.97, 1.98, 2.02], "Br–Hf": [2.59, 2.73, 2.73, 2.79, 2.93]}, "bonds_within_the_group_Å": {"Hf–Br": [2.72, 2.79, 2.95, 3.08]}, "Bader_charges_e": {"the_kicked_Hf": 2.45, "the_whole_group": -0.07, "mean_of_the_atoms_that_hold_it": {"Hf": 2.53, "O": -1.3}}, "the_slab's_gap_on_these_k_points_eV": 3.63}, "frozen_removal_energy": {"about": "The energy to take the kicked atoms far away with every atom frozen, theirs and the slab's, as single points on the r²SCAN structure. The slab and the free atoms are each neutral, and each the lowest that a few starting spins led to. The other methods start from r²SCAN's electronic states, and only rVV10 has long-range dispersion. Nothing relaxes, so it's more than a desorption energy.", "eV": {"r²SCAN": 16.18, "r²SCAN+rVV10": 17.05, "PBEsol": 15.53, "RPBE": 12.64, "HSE06": 15.92}, "the_methods": "agree that it costs energy", "spread_eV": 4.41, "spread_%_of_r²SCAN's": 27.3, "moments_in_r²SCAN_μB": {"free HfBr₄": 0, "the slab that is left": 0.0}}, "trials_in_r²SCAN": [{"kick_eV": 15.62, "outcome": "the Hf turned back", "after_fs": 569, "steps_calculated": 191, "highest_rise_of_the_group's_centre_Å": 3.86, "drift_of_the_total_energy_%_of_the_kick": 4.5}, {"kick_eV": 16.3, "outcome": "HfBr₄ leaves", "after_fs": 422, "steps_calculated": 142, "highest_rise_of_the_group's_centre_Å": 4.69, "binding_that_remains_eV": 0.27, "spare_eV": 0.34, "drift_of_the_total_energy_%_of_the_kick": 3.5}, {"kick_eV": 17.2, "outcome": "HfBr₄ leaves", "after_fs": 326, "steps_calculated": 110, "highest_rise_of_the_group's_centre_Å": 4.55, "kinetic_energy_along_the_normal_eV": 2.32, "binding_that_remains_eV": 0.24, "spare_eV": 1.88, "drift_of_the_total_energy_%_of_the_kick": 2.6}, {"kick_eV": 18.93, "outcome": "HfBr₄ leaves", "after_fs": 265, "steps_calculated": 90, "highest_rise_of_the_group's_centre_Å": 4.45, "kinetic_energy_along_the_normal_eV": 4.37, "binding_that_remains_eV": 0.2, "spare_eV": 3.94, "drift_of_the_total_energy_%_of_the_kick": 2.2}, {"kick_eV": 22.95, "outcome": "HfBr₄ leaves", "after_fs": 209, "steps_calculated": 72, "highest_rise_of_the_group's_centre_Å": 4.41, "kinetic_energy_along_the_normal_eV": 8.37, "binding_that_remains_eV": 0.24, "spare_eV": 7.84, "drift_of_the_total_energy_%_of_the_kick": 1.8}], "the_slowest_flight_that_left": {"about": "In r²SCAN, after the kick of 16.3 eV. The rise, the kinetic energy and the pull are along the normal, for the centre of mass of the kicked atoms with any ligands that hung on them, less any that have broken away. Their moment is that within the PAW spheres, which hold only part of it.", "columns": ["fs", "rise_Å", "kinetic_energy_eV", "the_cell's_potential_energy_eV", "pull_back_eV_per_Å", "moment_μB"], "rows": [[23.04, 0.55, 12.82, 2.81, 8.92, 0.0], [47.04, 1.04, 8.9, 5.58, 6.49, 0.0], [74.04, 1.51, 6.66, 7.75, 3.66, 0.0], [107.04, 2.0, 5.11, 8.73, 2.57, 0.0], [145.81, 2.51, 3.84, 9.77, 2.52, 0.0], [190.8, 3.02, 2.76, 10.8, 2.19, 0.0], [244.8, 3.52, 1.82, 11.25, 1.78, 0.0], [310.8, 4.01, 1.2, 11.02, 0.93, 0.0], [388.8, 4.5, 0.87, 10.94, 0.32, 0.0]], "hardest_pull_eV_per_Å": 8.92, "at_a_rise_of_Å": 0.55, "as_HfBr₄_comes_clear": {"angle_from_the_normal_deg": 49, "kinetic_energy_of_its_sideways_motion_eV": 1.1, "kinetic_energy_of_its_rotation_and_vibration_eV": 1.05, "kinetic_energy_of_the_slab_eV": 2.66, "largest_move_of_an_atom_of_the_slab_Å": 3.22}}, "tests_of_the_method": {"The frozen removal energy in r²SCAN on a shifted 2×2 mesh": {"eV": 16.27, "difference_eV": 0.09, "difference_%": 0.5}}, "structure": {"about": "In Å, with atoms counted from 0.", "cell": [[11.045, 0.0, 0.0], [-0.301, 10.819, 0.0], [0.0, 0.0, 25.7]], "symbols": ["O", "O", "O", "Hf", "Hf", "O", "O", "O", "Hf", "O", "Hf", "Hf", "O", "O", "O", "O", "O", "Hf", "O", "Hf", "Hf", "O", "O", "O", "O", "O", "O", "Hf", "O", "O", "Hf", "O", "Hf", "Hf", "O", "Hf", "O", "O", "O", "Hf", "O", "H", "H", "O", "H", "H", "O", "H", "H", "O", "Hf", "O", "O", "O", "O", "O", "Hf", "Hf", "O", "O", "Hf", "O", "O", "Hf", "O", "O", "O", "O", "Hf", "O", "Hf", "O", "Hf", "O", "O", "O", "O", "Hf", "O", "Hf", "Hf", "Hf", "O", "O", "O", "Hf", "O", "O", "O", "Hf", "Br", "Br", "Br", "Br", "Br", "Br"], "positions": [[4.261, 1.958, 4.916], [9.528, 8.735, 4.066], [10.165, 4.413, 4.75], [1.026, 4.792, 4.981], [-0.088, 9.996, 4.558], [4.146, 7.474, 2.655], [6.901, 8.256, 4.61], [1.971, 3.436, 3.627], [3.057, 7.979, 4.209], [5.046, 4.194, 6.951], [2.333, 1.742, 4.914], [5.618, 2.347, 6.356], [9.872, 0.572, 5.287], [7.57, 2.533, 5.751], [1.544, 9.102, 3.87], [0.983, 5.385, 6.872], [2.018, 6.307, 4.3], [8.725, 8.243, 5.782], [9.403, 6.454, 6.39], [8.717, 4.309, 6.109], [5.617, 9.168, 6.042], [10.53, 9.066, 6.431], [4.279, 2.08, 8.061], [5.564, 0.263, 6.567], [1.72, 0.124, 5.932], [3.958, 7.954, 6.117], [6.887, 7.56, 6.973], [8.797, 1.012, 6.78], [7.66, 9.826, 6.836], [9.74, 2.813, 7.216], [-0.152, 6.857, 7.828], [7.726, 4.499, 7.956], [0.732, 10.249, 7.7], [0.517, 3.438, 7.92], [1.548, 3.061, 6.13], [6.206, 5.764, 7.69], [1.466, 8.172, 7.661], [6.846, 1.814, 8.203], [5.192, 9.052, 8.168], [3.387, 7.977, 8.179], [6.962, 5.309, 5.578], [6.879, 6.044, 4.958], [6.892, 8.544, 3.691], [1.034, 0.885, 3.479], [0.503, 1.544, 3.021], [2.618, 3.776, 3.006], [4.565, 9.685, 4.312], [4.377, 10.627, 4.22], [3.936, 6.808, 2.0], [4.212, 6.124, 8.305], [4.047, 4.003, 8.839], [9.399, 8.074, 8.789], [9.923, 0.153, 8.26], [10.326, 5.059, 8.647], [5.748, 4.289, 9.899], [2.814, 10.194, 8.559], [5.137, 0.3, 8.652], [7.388, 8.706, 8.717], [0.96, 1.437, 8.3], [3.91, 2.941, 11.016], [7.428, 3.122, 9.615], [-0.026, 3.11, 10.02], [0.434, 6.878, 9.897], [4.703, 4.862, 12.04], [6.771, 6.863, 9.37], [0.436, 9.876, 9.69], [4.376, 0.198, 10.613], [6.661, 10.413, 9.526], [10.748, 1.045, 9.95], [8.323, 4.707, 10.701], [10.33, 5.047, 10.647], [8.815, 1.725, 10.205], [2.212, 10.05, 10.709], [2.131, 3.819, 9.194], [6.489, 1.75, 11.016], [7.939, 8.663, 10.847], [3.029, 8.162, 10.202], [10.184, 8.55, 10.732], [6.107, 6.163, 12.262], [7.588, 6.586, 11.143], [7.639, 10.957, 11.13], [4.833, 1.48, 12.054], [1.601, 1.145, 10.983], [9.608, 10.475, 11.28], [1.043, 5.045, 11.638], [1.776, 3.151, 11.174], [9.577, 6.771, 11.616], [3.44, 5.503, 10.76], [0.981, 8.602, 11.791], [1.961, 6.847, 11.317], [2.889, 3.233, 13.67], [3.337, 6.699, 13.62], [6.761, -0.308, 13.394], [3.261, -0.313, 13.353], [10.456, 2.869, 12.852], [6.258, 3.283, 13.639]], "held_atoms": [0, 1, 2, 3, 4, 5, 6, 7, 8, 9, 10, 11, 12, 13, 14, 15, 16, 17, 18, 19, 20, 21, 22, 23, 24, 25, 26, 27, 28, 29, 30, 31, 32, 33, 34, 35, 36, 37, 38, 39, 40, 41, 42, 43, 44, 45, 46, 47, 48], "kicked_atoms": [81, 93, 95, 92, 90], "direction_of_the_kick": [0, 0, 1], "moves_of_over_0.2_Å_by_the_end_of_the_trial_at_16.3_eV": {"O 54": [-0.18, -0.35, 0.04], "Hf 56": [-0.19, -0.08, 0.11], "O 59": [-0.4, 0.14, 0.93], "O 61": [-0.22, 0.02, 0.11], "Hf 63": [-0.43, 0.08, 0.02], "O 71": [-0.27, -0.06, 0.27], "O 74": [1.14, -2.3, 1.94], "O 75": [0.1, -0.11, -0.15], "O 78": [-0.18, -0.18, -0.01], "Hf 80": [0.16, -0.45, 0.14], "Hf 81": [1.66, -0.59, 5.4], "O 82": [-0.11, 0.04, -0.18], "O 83": [0.26, 0.01, -0.1], "O 84": [-0.23, -0.03, 0.1], "Hf 85": [-0.16, -0.05, 0.2], "O 87": [-0.22, 0.06, -0.12], "Br 90": [2.01, -1.36, 2.25], "Br 91": [-0.58, -0.45, 0.14], "Br 92": [1.23, 0.4, 5.71], "Br 93": [1.56, -0.53, 4.88], "Br 94": [1.23, -0.42, 0.76], "Br 95": [1.26, -0.3, 4.34]}}, "run_times": ["r²SCAN relaxation in VASP (96 atoms): 803 s on 16 vCPUs (AMD EPYC).", "single point in VASP (r²SCAN), 8 runs (91 to 96 atoms): 146 to 725 s each on 16 vCPUs (AMD EPYC).", "single points of a free atom or molecule in VASP, in several spin states (r²SCAN), 5 runs (5 atoms): 110 to 509 s each on 16 vCPUs (AMD EPYC, Intel Xeon).", "a leg of a r²SCAN trajectory in VASP, 16 runs (96 atoms): 1,963 to 5,178 s each on 16 vCPUs (AMD EPYC, Intel Xeon).", "single points in VASP (r²SCAN, r²SCAN+rVV10, PBEsol, RPBE), 2 runs (91 to 96 atoms): 265 to 312 s each on 16 vCPUs (AMD EPYC, Intel Xeon).", "single points of a free atom or molecule in VASP, in several spin states (r²SCAN, r²SCAN+rVV10, PBEsol, RPBE) (5 atoms): 259 s on 16 vCPUs (Intel Xeon).", "r²SCAN single point in VASP, with Bader's charges by critic2 (96 atoms): 262 s on 16 vCPUs (AMD EPYC).", "single points in VASP (r²SCAN, HSE06), 2 runs (91 to 96 atoms): 885 to 1,273 s each on 16 vCPUs (AMD EPYC).", "single points of a free atom or molecule in VASP, in several spin states (r²SCAN, HSE06) (5 atoms): 230 s on 16 vCPUs (Intel Xeon)."]}